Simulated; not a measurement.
{"formula": "ZnInAlO4", "space_group": "Cmcm", "property": "core-level shift in X-ray photoemission", "of": {"line": "O 1s", "reference": "IrO₂, in space group 136"}, "method": {"name": "r²SCAN without spin–orbit coupling, with a core electron taken out of one atom in a supercell of 56 atoms, and the valence electrons relaxed (ΔSCF). Our own script subtracts the reference crystal's result", "program": "VASP 6.6.1, with our DFT code and pydefect 0.10.1 for a charged supercell's images", "known_error": "In our tests on 16 lines of oxides with a gap, 11 shifts were 0.4 to 1.5 eV above the measured ones, by 1.1 on average, and the others, which were Ti's and those of the narrow-gap Bi₂O₂Se, were up to 0.8 below them."}, "notes": ["The hole leaves the supercell charged. The screening part includes a correction of +0.64 eV for its periodic images, with the electrons' permittivity of 3.6 to 3.7 that our DFT code gives in r²SCAN.", "Counted from the valence band's top, as the known error's measurements of such crystals are too, a shift tells as much of that top as of the atom's charge. Counted from the Fermi level, as most spectra are, the line would lie higher by up to that top's real distance from the conduction band. The top is r²SCAN's, whose error differs between kinds of state, so a small shift between two crystals with unlike tops may be the functional's.", "The sites of O are numbered as the structure lists them, and a value without a site is the mean over its atoms.", "A positive shift is a higher binding energy than the reference's. The initial-state part is from the level's depth in the ground state, and the screening part is positive where the hole is screened less well than in the reference. Satellites, vibrations and surfaces are left out.", "The level's depth is from the crystal's own cell, and the screening part from two runs of the supercell with the same settings, with the hole and without. There the hole's atom is a species of its own, and the others may have softer PAW files.", "The reference was calculated at its measured structure.", "The remaining notes are on the crystal's structure and ground state.", "The gap of an oxide of Zn, Cd, In or tetravalent Sn in r²SCAN is often half the real one."], "values": {"binding_energy_from_the_valence_band_top_eV": 528.85, "binding_energy_shift_eV": -1.15, "initial_state_part_eV": -3.04, "screening_part_eV": 1.89, "binding_energy_from_the_valence_band_top_by_site_eV": {"O1": 528.64, "O2": 529.05}, "binding_energy_shift_by_site_eV": {"O1": -1.36, "O2": -0.95}, "initial_state_part_by_site_eV": {"O1": -3.32, "O2": -2.76}, "screening_part_by_site_eV": {"O1": 1.96, "O2": 1.81}, "counted_from": "the valence band's top", "reference_counted_from": "the Fermi level"}, "structure": {"cell": {"a": 5.771, "b": 8.797, "c": 6.348}, "sites": [["Zn", "4c", 0, 0.3353, 0.25], ["In", "4a", 0, 0, 0], ["Al", "4c", 0, 0.6494, 0.25], ["O", "8f", 0, 0.2409, 0.5213], ["O", "8g", 0.2355, 0.5143, 0.25]], "relaxed_in": "r²SCAN", "starting_structure": "a calculated one from the Alexandria database"}, "ground_state": {"method": "r²SCAN", "program": "our DFT code", "energy_above_hull_meV_per_atom": 92, "magnetic_order": "none"}, "run_times": {"this_property": ["Our DFT code, r²SCAN DFPT permittivity and Born charges with their ground state (14 atoms, 128 k-points, further k-points of its own for the field's response): 21 s on 16 vCPUs (AMD EPYC).", "pydefect, image-charge correction: 1 s on 4 vCPUs (Intel Xeon).", "Its runs, timed or not, include those on its reference."]}}